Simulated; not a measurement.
{"formula": "Zr5Ir", "space_group": "C2/m", "property": "optical response and colour of a metal", "method": {"name": "r²SCAN", "program": "dft", "known_error": "In our tests on 21 metals, its reflectance near 633 nm missed the measured one by 4 percentage points in the median, but by 19 to 28 in copper, TiN and AuAl₂, and in an earlier test by 38 in VN."}, "notes": ["The spectrum is that of independent particles, without local fields or spin–orbit coupling. The free electrons' damping isn't calculated, but taken as 0.1 eV. The transitions between bands are smeared by 0.1 eV, and their lifetimes, which would smooth peaks and dips, are left out.", "A reflectance is a flat surface's at normal incidence, and the colour is that of its mirror reflection in daylight. They and ε are means over polarisations. The film is free-standing and has that mean ε, and the sunlight is AM1.5G. The sphere is far smaller than the wavelength, and a value for a range is a mean over photon energy.", "The lowest plasmon is taken as the first energy at which ε₁ rises through zero with an ε₂ under 2, or under 5 if that zero is sharp. The strongest peak of energy loss can lie far higher. Over 8 eV ε₁ often grazes zero, so the plasmon can be many eV wide, and another zero could have counted. Its energy hasn't been tested against measurement."], "values": {"unscreened_plasma_energy_of_free_electrons_eV": 4.03, "least_unscreened_plasma_energy_over_polarisations_eV": 3.37, "polarisation_of_plasmon_and_onset": "in the direction in which the crystal conducts best", "lowest_plasmon_eV": 17.07, "interband_onset_eV": null, "reflectance_percent": {"450 nm": 55, "550 nm": 58, "633 nm": 59, "650 nm": 59}, "permittivity_at_633_nm": {"ε1": -2.7, "ε2": 23}, "interband_ε2": {"0.5 eV": 86, "0.75 eV": 55, "1 eV": 44, "1.25 eV": 33, "1.5 eV": 28, "2 eV": 23, "3 eV": 15, "5 eV": 11}, "plasmonic_quality_−ε1/ε2_at_633_nm": 0.11, "colour_CIELAB": {"L*": 81, "a*": 0, "b*": 3, "C*": 3}, "sunlight_absorbed_by_an_opaque_piece_percent": 37, "daylight_through_a_10_nm_film_percent": 20, "width_of_hyperbolic_range_eV": 0.0, "absorption_of_a_small_sphere_in_water_um2_per_um3": {"400 to 700 nm": 14, "700 to 1350 nm": 4.4}, "mean_interband_ε2_from_800_to_2500_nm": 46}, "structure": {"cell": {"a": 10.978, "b": 3.367, "c": 7.326, "beta": 109.82}, "sites": [["Zr", "2a", 0, 0, 0], ["Zr", "4i", 0.3311, 0, 0.1856], ["Zr", "4i", 0.3537, 0, 0.6448], ["Ir", "2c", 0, 0, 0.5]], "relaxed_in": "r²SCAN", "starting_structure": "a calculated one from the Alexandria database"}, "ground_state": {"method": "r²SCAN", "program": "dft", "energy_above_hull_meV_per_atom": 75, "magnetic_order": "none"}, "notes_on_the_results": {"notes": ["The free electrons' plasma energy is 4.03 eV (5.0 along b, 3.5 at 25° from c and 3.4 at 45° from a). The plasmon is given for light polarised in the direction in which the crystal conducts best. With the transitions between bands, the lowest plasmon lies at 17.07 eV, where that polarisation's ε₁ rises through zero and ε₂, with the free electrons' part, is 0.62.", "For light polarised in the direction in which the crystal conducts best, the ε₂ of the transitions between bands is already over 1 at 0.3 eV, the lowest energy that is looked at, so no onset is given. A clear window, in which it stays under 1 just above the plasmon, is looked for only where the plasmon lies under 5 eV.", "At 633 nm, by axis, ε is −6.3 + 22i along b, −5.4 + 23i at 54° from a and 3.8 + 25i at 34° from c. Depending on the polarisation, the reflectance runs from 55 to 61%, a contrast of 6 points.", "The absorption of a small sphere of it in water has no strong, clear peak between 0.5 and 5 eV, but rises to 49 μm² per μm³ by 5 eV. The sphere's plasmon needs ε₁ near −3.5 and a small ε₂.", "From 1.28 eV to 2.19 eV, ε₁ is negative for one polarisation and positive for another, and that is the widest of several such stretches. But to count as hyperbolic it has to be larger in size than ε₂ in both, and no such range is 0.05 eV wide. Within that stretch it comes nearest at 1.92 eV, where ε is −6.6 + 22i along b and 3.8 + 25i at 35° from a."]}, "run_times": {"this_property": ["r²SCAN single point with independent-particle optics (6 atoms, 480 k-points, 240-point k-mesh for the optics, 107 bands, k·p interpolation between the k-points): 1.9 min on 4 vCPUs (AMD EPYC)."]}}